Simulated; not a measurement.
{"property": "capture of carriers at a defect's level", "host": "Hf₀.₅Zr₀.₅O₂ in hafnia's polar orthorhombic form, with Hf and Zr in alternate (001) planes", "formula": "HfZrO4", "space_group": "Pc", "defect": "Sc on a site of Hf next to a vacancy of O", "symbol": "Sc_Hf–v_O", "level": "(-2/-3)", "lies_on": "site 3 of O's 4 kinds (2 Hf and 2 Zr at a mean 2.19 Å in the crystal)", "method": "Every value is calculated by DFT, and not measured, in our plane-wave PAW DFT code. Each is under its method's name: the screened hybrid HSE06; DD-r²SCAN, which is r²SCAN with a share of 1/ε∞ = 0.205 of unscreened exact exchange; the middle-range hybrid HISS; or plain r²SCAN, whose gap is too narrow. The cell has 144 sites, on r²SCAN's lattice, with one mean-value k-point and smooth cutoffs centred on 510 eV (HSE06 and HISS) and 540 eV (DD-r²SCAN and r²SCAN). Each charge's start came from a search of many sites, shapes and spins in r²SCAN and HSE06, on an earlier build. HSE06 relaxed those starts. To find two states that a downhill path joins, one charge's structure is then given the other charge and relaxed. Each method relaxed both states at those spins, and followed each along the line through the minima, with closed shells kept unpolarised. Lower electronic states were searched for at both minima's structures, and not at the other points. The points take a looser SCF tolerance than the default, which moved a test's energy by under 0.2 meV. Where the carrier leaves its orbital on the defect, the difference of the two curves is extended as a straight line. Levels have Kumagai and Oba's correction (Phys. Rev. B 89, 195205), and count from that method's own band edges. The ions beyond the cell are added, as a second vibration that a point charge displaces, to the relaxation energies, Huang–Rhys factors, light, barriers and cross-sections. Cross-sections follow Alkauskas, Yan and Van de Walle (Phys. Rev. B 90, 075202), on each method's anharmonic curves. All take HSE06's electron–phonon coupling with the bands within 26 meV of the edge, uncorrected for the cell's charge, and a point charge's Sommerfeld factor at HSE06's harmonic mean mass. That analysis is by our own code. There is no spin–orbit coupling, dispersion term, vibrational entropy or narrowing of the gap by vibrations.", "lab_check": {"result": "This kind missed most of the marks that were set before it was compared with measurements. Only its levels passed. The figures are HSE06's, mostly for Si, Ge and GaN, and no gate oxide or silicon nitride was checked.", "levels": "Passed in HSE06 and DD-r²SCAN, and missed in the other two. 55 of 57 were found, and missed by 0.13 eV on average (10% of the gap), and by up to 0.67. DD-r²SCAN's missed by 0.13, HISS's by 0.18 and r²SCAN's by 0.28. Differences within a host missed by 0.14 eV, which is 90% of their mean size, though those over 0.2 eV had the right sign in 93% of pairs. The only three in oxides (Ga₂O₃ and ZnO) were all about 0.4 eV too shallow (34 to 71% of their depth). HSE06's gaps of GaN and AlN are 8% too narrow, and the other hybrids' 5 to 16% too wide. Oxides' gaps may be further off.", "relaxation_energies": "Missed. 20 were too large by 0.17 eV on average (53% of the measured mean), as an offset and not a factor, and the other hybrids' were larger still. In GaN about 0.07 eV of that comes from how the measured ones are defined. Changes within a host were good to 28%, and those over 0.1 eV had the right sign in 96% of pairs. Ten phonon energies were 37% too low, largely as they leave out the ions beyond the cell.", "light": "Missed. All 16 energies were too low, by 0.45 eV on average (17%; DD-r²SCAN's missed by 12% and HISS's by 11%) and by up to 1.3 in ZnO, though changes over 0.2 eV within a host all had the right sign. Ten widths in GaN were within 11% on average, but their order was unreliable.", "cross_sections": "Missed badly. 30 of 44 got a value. The 16 that release under three times their relaxation energy were off by a median factor of 10, and by up to 10⁵. The other 14 were off by a median factor of about 6,000, and by up to 10¹⁰ or more, nearly all too low, as were all 7 at attractive centres.", "barriers": "Missed. The cross-sections' own had a value for only 11, which missed by 0.02 eV on average, or as much as their size. Of the 16 classical barriers on the curves, 8 were under 0.1 eV, and the rest were 0.12 to 2.3 eV. So a high barrier or a small cross-section here doesn't show that the real capture is slow."}, "known_error": "A random sample, of 69 levels of 25 defects, was repeated in HSE06 in a cell about twice as large, at one k-point. In gaps over 2 eV the levels moved by 0.3% of the gap on average, the relaxation energies by 1.5% of their mean and the barriers by 5% of theirs. In narrower gaps those were 1.3%, 7% and 27%, the last mostly in a few cases. Cross-sections typically moved under twofold, but at worst by over 10⁵ (in Ge). By the later, fuller set of those repeats, about one in nine distances between the minima, and one in seven Huang–Rhys factors, moved by 10% or more. Searching 26 crossings in all coordinates changed their barriers by about 20% of their mean, and lowered 5 by over 0.1 eV. In a small cell, VASP's HSE06 repeated 172 sums of the two relaxation energies to 0.3% of their mean in the wider gaps, and to 0.5% in the narrower. In one more it ended in another electronic state, and was 55% higher. A barrier that rests on an extended curve is rough. Searching 61 defects again, with three times the random moves, found a lower state at 7 of their 183 stable charges (4%).", "definitions": "Q is the mass-weighted distance along the straight line from the higher charge's minimum (x = 0) to the lower's (x = 1). A charge's relaxation energy is its energy at the other's structure above its own minimum. Its phonon energy is from the cell's curvature along Q about that minimum, and its Huang–Rhys factor counts the phonons in its relaxation. A barrier on the curves is the least classical energy at which the two states meet, with the carrier at its band's edge. Tunnelling or a crossing off the line can make a real activation energy far lower, and a repulsive centre's field adds to it. Marcus's is (released − λ)²/4λ, for the mean relaxation energy λ, where the two are within twofold. A capture is inverted if it releases more than the final charge's relaxation energy. Light's energies are vertical ones, between the level and that band's edge. They're given where they lie in the gap and both charges keep the carrier on the defect, and don't show that it glows. A width is at half height, for a Gaussian. It takes one vibration along the line for all those in the cell, and so is narrower than they would give wherever soft and stiff ones both take part. A cross-section is for direct capture by many phonons alone, into one final structure, and is the coefficient over √(3kT/m), with the density-of-states mass. It leaves out capture through excited or hydrogen-like states, other vibrations, Auger capture and light, so a real one can be far larger. The carrier is taken to be in its band, though many oxides trap holes by themselves. A host's atom between the sites, with an empty site beside it, has sometimes just swung aside by about 1 Å, with its bonds whole. A small v is a vacancy.", "notes_with_values_in_HSE06_unless_they_name_another_method": ["In this host HSE06 traps a hole with no defect, about 0.35 eV from its band's edge. So a defect binds one only by as much as its level is deeper than that.", "Some of these results are doubtful; see the notes after them."], "band_gap_eV": {"HSE06": 5.62, "DD-r²SCAN": 6.33, "HISS": 6.49, "r²SCAN": 4.47}, "level_above_valence_band_eV": {"HSE06": 5.53, "DD-r²SCAN": 5.99, "HISS": 6.31, "r²SCAN": 4.7}, "distance_between_the_minima_u½Å": {"HSE06": 1.85, "DD-r²SCAN": 1.83, "HISS": 1.84, "r²SCAN": 1.69}, "longest_move_of_an_atom_Å": {"HSE06": 0.11, "DD-r²SCAN": 0.11, "HISS": 0.1, "r²SCAN": 0.1}, "part_of_each_relaxation_energy_from_ions_beyond_the_cell_eV": 0.29, "states": [{"charge": -2, "net_spin_μB": 1, "structure_in_HSE06": "One Sc lies on a 7-fold site of Hf, with 6 O at 2.07 to 2.25 Å. A 4-fold site of O is empty, 2.29 Å from the Sc.", "relaxation_energy_eV": {"HSE06": 0.74, "DD-r²SCAN": 0.76, "HISS": 0.8, "r²SCAN": 0.62}, "phonon_energy_meV": {"HSE06": 33, "DD-r²SCAN": 34, "HISS": 35, "r²SCAN": 30}, "Huang_Rhys_factor": {"HSE06": 17.0, "DD-r²SCAN": 17.0, "HISS": 18.0, "r²SCAN": 15.0}}, {"charge": -3, "net_spin_μB": 0, "structure_in_HSE06": "One Sc lies on a 7-fold site of Hf, with 6 O at 2.09 to 2.26 Å. A 4-fold site of O is empty, 2.25 Å from the Sc.", "relaxation_is_a_rough_one_from_an_extended_curve_in": "r²SCAN", "relaxation_energy_eV": {"HSE06": 0.62, "DD-r²SCAN": 0.66, "HISS": 0.71, "r²SCAN": 0.51}, "phonon_energy_meV": {"HSE06": 32, "DD-r²SCAN": 33, "HISS": 34, "r²SCAN": 27}, "Huang_Rhys_factor": {"HSE06": 14.0, "DD-r²SCAN": 15.0, "HISS": 16.0, "r²SCAN": 12.0}}], "electron_capture": {"reaction": "Sc_Hf–v_O(-2) + e⁻ → Sc_Hf–v_O(-3)", "centre": "repulsive", "energy_released_eV": {"HSE06": 0.08, "DD-r²SCAN": 0.35, "HISS": 0.19, "r²SCAN": -0.24}, "barrier_on_the_curves_eV": {"DD-r²SCAN": 0.04}, "Marcus's_barrier_eV": {"HSE06": 0.13, "DD-r²SCAN": 0.05, "HISS": 0.11, "r²SCAN": 0.29}, "absorbed_light_that_frees_the_carrier_eV": {"HSE06": 0.82, "DD-r²SCAN": 1.1, "HISS": 0.99, "r²SCAN": 0.38}, "direct_multiphonon_cross_section_at_300_K_cm²": {"HSE06": 3.7e-20, "DD-r²SCAN": 1.4e-18, "HISS": 1.1e-19, "r²SCAN": 2.4e-23}, "its_range_among_the_hybrids_in_decades": 1.6, "in_HSE06": {"coupling_eV_per_u½Å": 0.038, "coupling_taken_at": "Sc_Hf–v_O(-3)", "Sommerfeld_factor_at_300_K": 0.0004, "coefficient_at_300_K_cm³_per_s": 3.2e-13, "cross_section_cm²": {"150 K": 4.6e-22, "450 K": 3.2e-19}, "its_activation_energy_near_300_K_eV": 0.15}}, "hole_capture": {"reaction": "Sc_Hf–v_O(-3) + h⁺ → Sc_Hf–v_O(-2)", "centre": "attractive", "energy_released_eV": {"HSE06": 5.53, "DD-r²SCAN": 5.99, "HISS": 6.31, "r²SCAN": 4.7}, "barrier_on_the_curves_eV": {"HSE06": "over 2.5", "DD-r²SCAN": "over 2.5", "HISS": "over 2.5", "r²SCAN": "over 2.5"}, "Marcus's_barrier_eV": {"HSE06": "over 2.5", "DD-r²SCAN": "over 2.5", "HISS": "over 2.5", "r²SCAN": "over 2.5"}, "emitted_light_eV": {"HSE06": 4.79, "DD-r²SCAN": 5.23, "HISS": 5.51, "r²SCAN": 4.08}, "its_width_at_0_K_eV": {"HSE06": 0.47, "DD-r²SCAN": 0.48, "HISS": 0.49, "r²SCAN": 0.45}, "doubts_on_the_cross_section": "In HSE06 the capture releases over three times its relaxation energy, where one vibration gives far too little, and other routes usually take over. An attractive centre often captures much faster through its hydrogen-like states.", "direct_multiphonon_cross_section_at_300_K_cm²": {"HSE06": "under 1e-24", "DD-r²SCAN": "under 1e-24", "HISS": "under 1e-24", "r²SCAN": "under 1e-24"}, "in_HSE06": {"coupling_eV_per_u½Å": 0.0062, "coupling_taken_at": "Sc_Hf–v_O(-3)", "Sommerfeld_factor_at_300_K": 27.0}}, "agreement_between_methods": {"the_level_lies": {"in the gap's upper half": "HSE06, DD-r²SCAN and HISS", "outside the gap": "r²SCAN"}, "the_lower_barrier_on_the_curves_is": {"the electron's": "HSE06, DD-r²SCAN, HISS and r²SCAN"}, "the_electron's_capture_is": {"not inverted": "HSE06, DD-r²SCAN, HISS and r²SCAN"}, "the_hole's_capture_is": {"inverted": "HSE06, DD-r²SCAN, HISS and r²SCAN"}, "range_of_λ_among_the_hybrids_as_percent_of_its_mean": 10}, "atoms_in_HSE06": {"orbital_that_takes_the_carrier": "By Löwdin's projections at x = 0.5 and one k-point, which can make like atoms differ, it has 29% on Zr2 (mostly d), 25% on Zr1 (mostly d), 12% on Hf1 (mostly d) and 11% on Sc1 (mostly d), and 5% on the half of the atoms that is furthest from the defect.", "bonds_and_near_distances_that_change_most_Å_from_-2_to_-3": ["Zr2–Zr1 3.315 → 3.159", "O10–Hf2 3.088 → 2.959", "Hf1–Zr2 3.248 → 3.128", "Zr2–O12 2.419 → 2.535", "Hf1–Zr1 3.294 → 3.183", "Zr2–O13 2.164 → 2.250", "O14–Zr1 2.279 → 2.355", "O5–Sc1 2.187 → 2.248", "O11–Zr1 2.108 → 2.165"], "shortest_distances_between_a_vacancy's_neighbours_Å": ["Hf–Zr 3.25 → 3.13 (3.43 in the perfect crystal)", "Zr–Zr 3.31 → 3.16 (3.54 in the perfect crystal)", "Hf–Zr 3.29 → 3.18 (3.48 in the perfect crystal)", "Zr–Sc 3.40 → 3.30 (3.48 in the perfect crystal)", "Hf–Sc 3.56 → 3.51 (3.53 in the perfect crystal)", "Zr–Sc 3.84 → 3.75 (3.90 in the perfect crystal)"], "columns": "atom | place at x = 0, in Å from the defect's middle | move to x = 1, in Å | moments at x = 0 and 1, in μB | Bader charges likewise", "nearest_atoms": ["Sc1 | 0.81 0.50 0.63 | -0.01 -0.03 -0.04 | 0.12 0.00 | 2.06 1.99", "Zr1 | -2.12 0.40 -1.85 | 0.04 -0.06 0.05 | 0.23 0.00 | 2.24 2.09", "O1 | -0.13 2.20 -0.10 | 0.02 0.04 0.04 | 0.02 0.00 | -1.39 -1.39", "Hf1 | -1.87 -1.83 0.57 | 0.00 0.02 -0.03 | 0.08 0.00 | 2.08 2.03", "Zr2 | 0.34 -1.82 -1.80 | -0.09 0.04 0.05 | 0.30 0.00 | 2.26 1.95", "O2 | -0.65 -0.51 1.82 | -0.01 0.00 0.02 | 0.00 0.00 | -1.41 -1.41", "O3 | 2.52 1.54 -0.15 | 0.00 0.00 -0.01 | 0.00 0.00 | -1.38 -1.38", "O4 | 1.86 -0.90 -0.64 | 0.04 -0.02 -0.01 | 0.02 0.00 | -1.42 -1.42", "O5 | 1.31 1.50 2.52 | 0.00 -0.01 0.02 | 0.00 0.00 | -1.36 -1.36", "O6 | 2.03 -0.89 1.91 | -0.01 -0.01 -0.01 | 0.00 0.00 | -1.38 -1.38", "O7 | -0.13 -2.85 -0.04 | 0.00 -0.01 0.03 | 0.01 0.00 | -1.40 -1.39", "O8 | -0.61 -0.48 -3.15 | -0.01 0.00 -0.04 | 0.02 0.00 | -1.42 -1.42", "O9 | -3.47 -0.86 -0.61 | -0.03 0.02 0.02 | 0.01 0.00 | -1.40 -1.40", "O10 | -1.31 -2.98 -2.76 | 0.03 -0.07 -0.08 | 0.03 0.00 | -1.38 -1.37", "O11 | -1.32 2.17 -2.65 | 0.02 0.00 0.00 | 0.01 0.00 | -1.38 -1.39", "O12 | 2.04 -0.83 -3.21 | 0.02 0.03 -0.02 | 0.00 0.00 | -1.39 -1.38", "O13 | 1.30 -3.58 -2.62 | 0.01 0.00 0.01 | 0.01 0.00 | -1.38 -1.38", "O14 | -3.97 1.48 -2.62 | 0.00 0.00 -0.01 | 0.00 0.00 | -1.36 -1.36", "Hf2 | 0.78 -4.53 -4.41 | -0.01 0.03 0.03 | 0.00 0.00 | 2.77 2.77"]}, "curves_in_HSE06": {"columns": "x | Q in u½Å | the cell's energy in eV above its own minimum, of Sc_Hf–v_O(-2) | of Sc_Hf–v_O(-3). Brackets mark a point that the curve leaves out, as one charge's electrons are changing their state there or before it, and a dash one that wasn't obtained.", "points": ["-3.99 | -7.37 | (4.354) | –", "-1.23 | -2.27 | (0.459) | (0.844)", "-0.56 | -1.04 | 0.130 | (0.620)", "0.00 | 0.00 | 0.000 | 0.339", "0.25 | 0.46 | 0.027 | 0.206", "0.50 | 0.92 | 0.110 | 0.097", "0.75 | 1.39 | 0.252 | 0.025", "1.00 | 1.85 | 0.454 | 0.000", "1.60 | 2.95 | 1.184 | 0.155", "2.16 | 3.99 | 2.218 | 0.614", "2.73 | 5.04 | 3.610 | 1.410", "3.32 | 6.13 | 5.433 | 2.608"]}, "host_crystal": {"primitive_cell_Å": ["0.0000 5.0511 0.0000", "-0.0077 0.0000 5.0781", "5.2654 0.0000 -0.0080"], "supercell_matrix": [[-2, 1, -1], [1, -2, -1], [-1, -2, 1]], "nearest_image_Å": 12.5, "means_over_directions_in_r²SCAN": {"optical_permittivity": 4.88, "static_permittivity": 23.6, "mean_longitudinal_optical_phonon_meV": 83}, "masses_of_one_band_and_valley_in_HSE06": {"electron": {"density_of_states": 1.8, "harmonic_mean": 1.8}, "hole": {"density_of_states": 2.5, "harmonic_mean": 1.7}}}, "notes_on_the_results": {"notes_with_values_in_HSE06_unless_they_name_another_method": ["This Sc_Hf–v_O(-3) lies 0.17 eV above the lowest that was found at that charge, which lies on site 2 of O's 4 kinds (2 Hf and 1 Zr at a mean 2.11 Å in the crystal). The level between the two charges' lowest states, which needs a change of site, is at 5.37 eV from the valence band's edge.", "In the search for starts this pair at -2 and -3 lay above its separated parts at every Fermi level, so there it isn't bound, and would last only while they can't move.", "In r²SCAN the level lies outside the gap, so one of the two charges would give up its carrier to a band.", "With no defect, this host traps electrons in HSE06, and this level is little deeper than that, if at all. "]}, "run_times": ["HSE06 relaxation and search for lower electronic states in our DFT code, 4 runs (143 atoms): 35 to 72 s each on one H100.", "HSE06 in our DFT code: both charges' relaxations, the points of both curves, and the searches for lower electronic states (143 atoms): 242 s on one H100.", "HSE06 relaxation of the perfect supercell, and band edges in the primitive cell, in our DFT code (144 atoms): 24 s on one H200.", "HSE06 electron–phonon couplings with the band edges in our DFT code (143 atoms): 72 s on one H100.", "DD-r²SCAN in our DFT code: both charges' relaxations, the points of both curves, and the searches for lower electronic states (143 atoms): 379 s on one H100.", "DD-r²SCAN relaxation of the perfect supercell, and band edges in the primitive cell, in our DFT code (144 atoms): 24 s on one H200.", "HISS in our DFT code: both charges' relaxations, the points of both curves, and the searches for lower electronic states (143 atoms): 421 s on one H100.", "HISS relaxation of the perfect supercell, and band edges in the primitive cell, in our DFT code (144 atoms): 34 s on one H200.", "r²SCAN in our DFT code: both charges' relaxations, the points of both curves, and the searches for lower electronic states (143 atoms): 1,447 s on 32 vCPUs (AMD EPYC 9755).", "r²SCAN relaxation of the perfect supercell, and band edges in the primitive cell, in our DFT code (144 atoms): 17 s on 32 vCPUs (AMD EPYC)."]}